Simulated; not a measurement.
{"formula": "La2Zn2O5", "space_group": "Pnma", "property": "point defect", "of": {"defect": "La vacancy"}, "method": {"name": "HSE06 supercell at one k-point, with the atoms held where r²SCAN left them after a search in PBEsol, and corrected for its size", "program": "VASP 6.6.1, with our DFT code for the band gap and the permittivities, and pydefect 0.10.1 for the correction"}, "notes": ["Charges from +1 to −3 were calculated, in a supercell of 144 atoms whose images lie 11.4 Å apart. There, at one mean-value k-point, away from Γ, VASP relaxed 40 defect structures with PBEsol, and then, with r²SCAN, the best at each charge that the defect held. A relaxation stops, often at its first step in the second functional, once it is predicted to gain under 4 meV more in the first or 8 meV in the second, and that gain is counted. One that runs out of steps may have up to 50 meV left. The size correction (after Kumagai and Oba) uses a static permittivity of 23 to 27 by axis.", "The remaining notes are on the crystal's structure and ground state.", "The gap of an oxide of Zn, Cd, In or tetravalent Sn in r²SCAN is often half the real one."], "caution": "Some of these results are doubtful; see the notes after them.", "structure": {"cell": {"a": 5.545, "b": 15.868, "c": 5.682}, "sites": [["La", "8d", 0.0288, 0.1133, 0.4882], ["Zn", "4a", 0, 0, 0], ["Zn", "4c", 0.0439, 0.25, 0.9487], ["O", "4c", 0.399, 0.25, 0.8775], ["O", "8d", 0.0353, 0.6415, 0.9189], ["O", "8d", 0.2143, 0.5174, 0.2878]], "relaxed_in": "r²SCAN", "starting_structure": "a calculated one from the Alexandria database"}, "values": {"host_band_gap_eV": 3.4, "stable_charges": null, "transition_levels": [{"charges": "0/-1", "above_valence_band_eV": null, "below_conduction_band_eV": null}, {"charges": "-1/-2", "above_valence_band_eV": null, "below_conduction_band_eV": null}, {"charges": "-2/-3", "above_valence_band_eV": null, "below_conduction_band_eV": null}]}, "ground_state": {"method": "r²SCAN", "program": "our DFT code", "energy_above_hull_meV_per_atom": 52, "magnetic_order": "none"}, "notes_on_the_results": {"notes": ["VASP then ran HSE06 on three of the defect's structures and on the perfect cell, with the atoms held. Those are the states that were stable in r²SCAN or might become so, and the hybrid hasn't tested any other charge. The valence-band top is the perfect cell's highest level, moved by r²SCAN's step from its k-point to the true top, and the gap of 3.4 eV is HSE06's by our DFT code.", "A carrier is widely spread in the hybrid. In so small a cell its exchange with itself and the size correction then make its level too deep, so that isn't settled. In our tests such acceptors came out 0.15 to 0.35 eV deeper than measured.", "As the Fermi level rises through the gap, the defect's charge seems to go from 0 to −1, then −2, then −3. (0/−1) isn't settled: at a charge of 0, a further hole may well be held like the one before it, but this method can't show by how much. (−1/−2) isn't settled: at a charge of −1, a further hole may well be held like the one before it, but this method can't show by how much. (−2/−3) isn't settled, and came out 0.35 eV above the valence-band top and 3.05 eV below the conduction-band bottom. It isn't known whether the defect can turn positive.", "Counting from the valence-band top, the study from r²SCAN's energies, in the same gap, has (0/−1) not settled; (−1/−2) not settled; (−2/−3) not settled. Not all of that study's levels are settled.", "At a charge of −3, its 6 nearest O (at first 2.38 to 2.69 Å away) move by 0.1 to 0.6 Å outwards. At a charge of −2, with one unpaired electron, its 6 nearest O (at first 2.38 to 2.69 Å away) move by up to 0.7 Å outwards.", "At a charge of −2 a carrier has a wide orbital, which in so small a cell gains up to 0.07 eV too much by exchange with itself, so it may be bound that much less.", "At a charge of +1 and −1 at least one starting structure didn't settle, or rearranged the whole cell, and is left out. At a charge of −1 or above, the vacancy's holes can bond the anions around it in many ways. So further starting structures brought those anions together, or moved one towards the empty site. The most promising new structures, if any, were also relaxed in r²SCAN, and count where it finds them clearly lower. A still lower one isn't ruled out. Not every starting structure settled in the search for a distortion that traps a hole at a charge of −3, so a lower state at a charge of −2 may have been missed.", "These further numbers aren't settled. By HSE06's own states, at −1, −2 and −3, (−1/−2) lies 0.43 eV inside the valence band. The energy of so spread a hole depends on the cell. At its one k-point, the perfect crystal's highest filled level lies 0.22 eV below the valence-band top, and the hole gains up to 0.07 eV by exchange with itself.", "HSE06 often makes so wide a gap too narrow, by a few tenths of an eV or, in the widest, by over 2 eV, so levels may lie further from one edge or both than is given, and one just inside the true gap may be missed."], "on_the_method": {"known_error": "This sort of defect wasn't checked systematically, but donors' levels deeper than 0.1 eV were 0.3 eV from measured ones on average, and anion vacancies' 0.5 eV."}}, "run_times": {"this_property": ["Our DFT code, r²SCAN single point (36 atoms, 18 k-points): 64 s on 4 vCPUs (AMD EPYC 7R43).", "Our DFT code, HSE06 single point (36 atoms, 18 k-points): 6.5 min on 16 vCPUs (AMD EPYC).", "Our DFT code, r²SCAN single point with band energies (36 atoms, 36 k-points, bands at 4 k-points): 33 s on 4 vCPUs (Intel Xeon 6975P-C).", "Our DFT code, r²SCAN DFPT Γ-point phonons, permittivity and Born charges with their ground state (36 atoms, 32 k-points, further k-points of its own for the field's response): 10 s on one H100 GPU.", "pydefect, finite-size charge corrections, 38 runs: 2 to 6 s each on 4 vCPUs, summing to 1.9 min.", "Its runs, timed or not, include those on the perfect crystal, and the semilocal search for the defect's structures."]}}